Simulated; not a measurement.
{"formula": "Sn2O(CN2)", "space_group": "Pccn", "property": "large polarons", "method": {"name": "r²SCAN, by Fröhlich's model and Feynman's solution of it, from the band masses, the Born charges and the vibrations at Γ", "program": "dft", "known_error": "In our tests on six simple semiconductors and halides, the electrons' coupling lay within 20% of the value that follows from measurements in five (listed by Devreese, arXiv:cond-mat/0004497) and was half of it in CuCl (whose measured phonon we took from memory), and holes, edges of d or f bands and compounds of Pb, Bi or Po weren't tested."}, "notes": ["Spin–orbit coupling is left out. Where an edge is made of the levels of Sn, other than s levels, it can change that carrier's mass severalfold, and the other values change with the mass.", "Masses are in electron masses, at the polar phonons' energy from each band edge, and α is the Fröhlich coupling. The model leaves out short-range forces, which can trap a carrier whatever its α.", "Here k is in the reciprocal vectors of the cell that is given.", "The remaining notes are on the crystal's structure and ground state.", "The gap in r²SCAN is typically 20 to 30% too narrow, by our tests."], "values": {"electron_frohlich_coupling": 2.08, "electron_polaron_binding_meV": 77, "electron_polaron_mass_m_e": 0.71, "hole_frohlich_coupling": 2.39, "hole_polaron_binding_meV": 89, "hole_polaron_mass_m_e": 1.0, "mean_longitudinal_polar_phonon_meV": 36}, "structure": {"cell": {"a": 5.46, "b": 13.506, "c": 5.561}, "sites": [["Sn", "8e", 0.0476, 0.1505, 0.4651], ["C", "4a", 0, 0, 0], ["O", "4c", 0.25, 0.25, 0.2504], ["N", "8e", 0.1231, 0.0665, 0.0874]], "relaxed_in": "r²SCAN", "starting_structure": "a calculated one from the Materials Cloud three-dimensional crystals database, as copied in the data set Massive Atomic Diversity"}, "ground_state": {"method": "r²SCAN", "program": "dft", "energy_above_hull_meV_per_atom": 78, "magnetic_order": "none"}, "notes_on_the_results": {"notes": ["ε∞ is 5.66 and ε₀ is 34.7, and 1/ε∞ − 1/ε₀, as a mean over directions, is 0.142. The longitudinal polar modes that screen most lie between 8 and 69 meV. One mean stands for them only roughly.", "Electrons, at a point near k = (0, 0, 0.4): the conductivity mass is 0.46, and α uses ⟨√m⟩² = 0.48. Summed over the polar modes, α is 2.08, and with a mean phonon of 36 meV the length √(ħ/2mω) is 14.8 Å. The polaron is bound by 77.3 meV, and its mass is 0.71.", "Holes, at Γ: the conductivity mass is 0.62, and α uses ⟨√m⟩² = 0.64. Summed over the polar modes, α is 2.39, and with a mean phonon of 36 meV the length √(ħ/2mω) is 12.8 Å. The polaron is bound by 89.4 meV, and its mass is 1.0."]}, "run_times": {"this_property": ["r²SCAN DFPT Γ-point phonons, permittivity and Born charges with their ground state (24 atoms, 40 k-points, further k-points of its own for the field's response): 1.8 min on 16 vCPUs (AMD EPYC).", "r²SCAN DFPT Γ-point phonons with their ground state (24 atoms, 168 k-points): 3.5 min on 16 vCPUs (AMD EPYC).", "r²SCAN single point with band energies, 2 runs (24 atoms, 24 k-points): 13 s (bands at 56 k-points) and 16 s (bands at 105 k-points) on 16 vCPUs (AMD EPYC).", "Together these used 93 vCPU-minutes."]}}